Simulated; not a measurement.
{"formula": "KAs4O6Cl", "space_group": "P6/mmm", "property": "infrared spectrum", "method": {"name": "r²SCAN+rVV10, from the harmonic vibrations at Γ and the Born charges, with the response to a field in r²SCAN", "program": "dft", "known_error": "In our tests of r²SCAN on 200 measured infrared and Raman lines of 41 crystals, half of the frequencies were within 1.6% and nine in ten within 7%, soft ones worst, but no intensity was compared with a measurement."}, "notes": ["Only a few kinds of bond are examined in naming a mode's motion, so it may also stretch others.", "The lines are at their harmonic, transverse frequencies. Stability away from Γ wasn't calculated. Intensities are areas, averaged over directions and for a mole of the formula as it's written. A relative one has the largest as 100, and is null where symmetry forbids the line. Brackets give the direction of the field that is absorbed. Only the main shares of the kinetic energy are given.", "The remaining notes are on the crystal's structure and ground state.", "The gap in r²SCAN+rVV10 is typically 20 to 30% too narrow, by our tests."], "values": {"infrared_active_lines": 7, "strongest_line_cm-1": 585, "its_intensity_km_per_mol": 5578, "total_intensity_km_per_mol": 7587, "highest_polar_longitudinal_frequency_cm-1": 730, "lines": [{"frequency_cm-1": 24, "symmetry": "E1g", "relative_intensity": null, "raman_active": true, "kinetic_energy": "As 76%, O 24%"}, {"frequency_cm-1": 61, "symmetry": "A2u (∥ c)", "relative_intensity": 2, "raman_active": false, "kinetic_energy": "Cl 65%, K 34%"}, {"frequency_cm-1": 65, "symmetry": "B2g", "relative_intensity": null, "raman_active": false, "kinetic_energy": "O 100%"}, {"frequency_cm-1": 70, "symmetry": "B1u", "relative_intensity": null, "raman_active": false, "kinetic_energy": "O 100%"}, {"frequency_cm-1": 84, "symmetry": "E1u (⊥ c)", "relative_intensity": 4, "raman_active": false, "kinetic_energy": "K 79%, Cl 19%"}, {"frequency_cm-1": 92, "symmetry": "E1u (⊥ c)", "relative_intensity": 2, "raman_active": false, "kinetic_energy": "Cl 74%"}, {"frequency_cm-1": 100, "symmetry": "A1g", "relative_intensity": null, "raman_active": true, "kinetic_energy": "As 76%, O 24%"}, {"frequency_cm-1": 135, "symmetry": "A2u (∥ c)", "relative_intensity": 0, "raman_active": false, "kinetic_energy": "K 57%, Cl 27%"}, {"frequency_cm-1": 166, "symmetry": "E2u", "relative_intensity": null, "raman_active": false, "kinetic_energy": "As 70%, O 30%"}, {"frequency_cm-1": 178, "symmetry": "E2g", "relative_intensity": null, "raman_active": true, "kinetic_energy": "As 72%, O 28%"}, {"frequency_cm-1": 225, "symmetry": "B1g", "relative_intensity": null, "raman_active": false, "kinetic_energy": "As 95%"}, {"frequency_cm-1": 243, "symmetry": "B2u", "relative_intensity": null, "raman_active": false, "kinetic_energy": "As 94%"}, {"frequency_cm-1": 304, "symmetry": "E1g", "relative_intensity": null, "raman_active": true, "kinetic_energy": "O 86%"}, {"frequency_cm-1": 306, "symmetry": "E1u (⊥ c)", "relative_intensity": 17, "raman_active": false, "kinetic_energy": "O 85%"}, {"frequency_cm-1": 538, "symmetry": "E2u", "relative_intensity": null, "raman_active": false, "kinetic_energy": "O 70%, As 30%", "motion": "stretches As–O"}, {"frequency_cm-1": 554, "symmetry": "E2g", "relative_intensity": null, "raman_active": true, "kinetic_energy": "O 72%, As 28%", "motion": "stretches As–O"}, {"frequency_cm-1": 583, "symmetry": "E1g", "relative_intensity": null, "raman_active": true, "kinetic_energy": "O 91%", "motion": "stretches As–O"}, {"frequency_cm-1": 585, "symmetry": "E1u (⊥ c)", "relative_intensity": 100, "raman_active": false, "kinetic_energy": "O 91%", "motion": "stretches As–O"}, {"frequency_cm-1": 648, "symmetry": "A2u (∥ c)", "relative_intensity": 11, "raman_active": false, "kinetic_energy": "O 76%, As 24%", "motion": "stretches As–O"}, {"frequency_cm-1": 692, "symmetry": "A1g", "relative_intensity": null, "raman_active": true, "kinetic_energy": "O 76%, As 24%", "motion": "stretches As–O"}, {"frequency_cm-1": 807, "symmetry": "B1g", "relative_intensity": null, "raman_active": false, "kinetic_energy": "O 95%", "motion": "stretches As–O"}, {"frequency_cm-1": 820, "symmetry": "B2u", "relative_intensity": null, "raman_active": false, "kinetic_energy": "O 94%", "motion": "stretches As–O"}]}, "structure": {"cell": {"a": 5.237, "c": 8.738}, "sites": [["K", "1a", 0, 0, 0], ["As", "4h", "1/3", "2/3", 0.2933], ["O", "6i", 0.5, 0, 0.1814], ["Cl", "1b", 0, 0, 0.5]], "relaxed_in": "r²SCAN+rVV10", "starting_structure": "a measured one from the Crystallography Open Database"}, "ground_state": {"method": "r²SCAN+rVV10", "program": "dft", "energy_above_hull_meV_per_atom": 0, "magnetic_order": "none"}, "notes_on_the_results": {"notes": ["By symmetry, the optical modes are 2A1g + 3E1g + 2E2g, seen in Raman spectra alone; 3A2u + 4E1u, seen in infrared spectra alone; and 2B1g + B1u + B2g + 2B2u + 2E2u, seen in neither.", "The Born charges, as means over directions and each element's atoms, are 1.31 for K, 2.92 for As, −1.90 for O and −1.61 for Cl. A line's dipole needn't follow from the mean Born charges, since their principal values run from 1.64 to 3.56 for As, from −3.71 to −0.83 for O and from −1.82 to −1.19 for Cl."]}, "run_times": {"this_property": ["r²SCAN+rVV10 finite-difference Γ-point phonons with their ground state (12 atoms, 75 k-points): 28 s on 16 vCPUs (AMD EPYC).", "r²SCAN DFPT permittivity and Born charges with their ground state (12 atoms, 75 k-points, further k-points of its own for the field's response): 8 s on 16 vCPUs (AMD EPYC).", "Together these used 9.6 vCPU-minutes."]}}